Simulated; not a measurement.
{"step": "Ru(EtCp)(dmpd)* → Ru(CH3C(CH)CHC(CH2)CH3)(EtCp)* + H*", "covered_by": "(EtCp)*, 2 in the cell, or 1.2 a nm²", "abbreviations": {"dmpd": "2,4-dimethylpentadienyl, C7H11", "EtCp": "ethylcyclopentadienyl, C7H9"}, "face": "Ru(10-15)", "about": "Part of a network of reactions for the thermal atomic layer deposition of Ru on itself. The slab was cut from the crystal at rev-vdW-DF2's lattice (a = 2.711, c = 4.276 Å), and is 7.2 Å thick, with its lowest 50% of atoms held. It has narrow (0001) terraces, between steps of both close-packed sorts. In rev-vdW-DF2's tests of this slab with Cl, CO and an adatom, a finer k-mesh than the energies' moved an energy of adsorption by up to 0.01 eV (0.6%), a wider cell (where the site was the same) by 0.01 eV (0.6%), and more held layers by 0.13 eV (7.0%), where the percentages are of those energies' mean size.", "method": "Plane-wave PAW DFT in our DFT code. rev-vdW-DF2 made the structures and vibrations, from starts that learned potentials proposed, and r²SCAN+rVV10, optB88-vdW and RPBE are single points on those structures. optB88-vdW is close kin to rev-vdW-DF2, so their agreement shows little. RPBE has no dispersion, so it binds large fragments too weakly, to the slab and to each other. A star marks what is adsorbed. Energies are electronic, with no zero-point energy unless they say so. PET-MAD ran with D3 dispersion. The slab is Ru100, with its lowest 50 atoms held, in a cell of 1.69 nm² by 25 Å, with a dipole correction. Its k-mesh is 2×2 shifted for structures and 2×2 shifted for energies, which are extrapolated from a Gaussian smearing of 0.2 eV. Each energy had a search for lower electronic states. rev-vdW-DF2's also tested for a magnet, and the other methods have spin only where it found one. In a bond or a structure the slab's atoms are marked (s) and the layer's (l), and z is from the slab's highest atom under the layer alone. Atoms count as bonded within 1.22 times the sum of their covalent radii plus 0.1 Å, and hollows of different stacking aren't told apart. Wavenumbers are with the slab held still, so by the reduced mass the stretch of a bond to one of its atoms is too low, by up to about half where that atom is much the lighter. The layer is held still too, so the stretch of a heavy atom's bond to one of its light atoms can be several times too low. The layer's copies are spectators, and whatever the equation names is added to them. Every structure has that same count, which stay whole on the slab but are arranged anew, and its energy is taken against the layer alone, as its own search arranged it, which needn't be the lowest way. What is added can squeeze the spectators into the rest of a small cell, which can cost more than on a wide face at this coverage. Only a metal atom that is added, bare or in a complex, may bond to spectators, and not if one of its ligands is their like. Any other bond to one counts as another species, and so as another step. Whether such a layer would form, or last at a process's temperature, isn't tested here. Each reactant and product is at its lowest found, in a cell of its own with the whole layer. But Ru(EtCp)(dmpd)* was sought by landing the free molecule, so a lower form may lie behind a barrier. A path may pass through such a form, and the values still count from the given one.", "the_layer_alone_in_rev-vdW-DF2": {"copies_by_their_bonds": {"C to 1 Ru (×4); C to 2 Ru": 1, "C to 1 Ru (×4)": 1}}, "search": "The learned potential PET-MAD began 18 scans and 40 guesses with the bonds half made, tried tops in 80 further arrangements of the spectators, and refined the lowest. A further search put DFT's top on the clean face among the spectators. DFT tried only the lowest few paths, and a lower one may exist. Moves between sites, of the spectators too, are taken to be faster than the step.", "known_errors": ["Against 15 barriers of small molecules on Ru, Rh, Ir and NiAl, derived from measurements (three are those of functionals that match molecular beams, one of them RPBE), the mean absolute error was 0.41 eV (46% of the mean size) in rev-vdW-DF2, 0.50 (55%) in r²SCAN+rVV10, 0.35 (39%) in optB88-vdW and 0.16 (18%) in RPBE. On average rev-vdW-DF2 put the 7 from the gas 0.56 eV (77%) too low, the 5 splittings on the surface 0.29 eV (31%) too low and the 3 recombinations 0.28 eV (22%) too high. In rev-vdW-DF2, 29 differences between them of over 0.2 eV (0.87 on average) were 58% off, and 86% had the right sign. So rev-vdW-DF2 missed our pass mark (0.2 eV and 25%, with differences under 50% off and 85% right in sign). RPBE met it. Trends between faces are barely tested. No measured case had a halogen, a precursor or a large ligand, or was on Mo or a silicide.", "In all 26 whole reactions that were checked against tabulated enthalpies (of metal halides, carbonyls and RuO₄), all four methods put the way from the gaseous precursor to the film too far uphill, by a mean 1.6 to 1.9 eV a molecule (47% to 57% of the mean size). Their spread doesn't show this error, and how it's shared among the steps is unknown.", "That check is of clean faces. Among spectators only two values were checked, water's binding among O on Ru and CO's barrier to burning among O on Rh (with 0.44 of a layer, against the measured 0.5), and the mean absolute error was 0.18 eV (20% of the mean size) in rev-vdW-DF2, 0.33 (37%) in r²SCAN+rVV10, 0.18 (21%) in optB88-vdW and 0.27 (30%) in RPBE. These are too few for a pass.", "A lower arrangement may exist. A fragment that is no step's reactant has seldom had such a start.", "Of 161 random states and tops on covered faces, a search twice as long from another seed found one lower by over 0.1 eV for 29 (18%), by 1.12 eV at most, and only a higher one for 25. It found one for 1 of the 2 that had none.", "In 14 random cases with no spin in the narrower cells, VASP's r²SCAN+rVV10 gave the saddles' heights over their two ends within 0.008 eV of this program's on average (1.0% of their mean size), and 0.04 eV at worst."], "outcome": "The top is a saddle that was converged on DFT's forces, with a negative curvature along its mode. DFT relaxations from its two sides gave the structures before and after it. Those could stop at 0.05 eV/Å, so either may be a shelf and no true minimum.", "top_above_the_reactants_eV": {"covered": {"rev-vdW-DF2": 0.33, "r²SCAN+rVV10": 0.4, "optB88-vdW": 0.38, "RPBE": 0.33, "range": "0.07 eV, 19% of their mean size (0.07 eV without RPBE)"}, "clean": {"r²SCAN+rVV10": 0.36, "optB88-vdW": 0.38, "RPBE": 0.37}}, "top_above_the_free_molecule_eV": {"covered": {"rev-vdW-DF2": -3.44, "r²SCAN+rVV10": -3.87, "optB88-vdW": -3.49, "RPBE": -0.38, "range": "3.49 eV, 125% of their mean size (0.43 eV without RPBE)", "signs": "agree"}, "clean": {"rev-vdW-DF2": -3.8, "r²SCAN+rVV10": -4.34, "optB88-vdW": -3.79, "RPBE": -1.17}}, "rise_of_the_top_from_the_clean_face_eV": {"rev-vdW-DF2": 0.36, "r²SCAN+rVV10": 0.47, "optB88-vdW": 0.31, "RPBE": 0.79, "range": "0.48 eV, 99% of their mean size (0.16 eV without RPBE)", "signs": "agree"}, "entrance": "PET-MAD pressed the molecule through the layer onto the slab and lifted it off in several ways, and DFT relaxed only the highest point of the lowest one or two, with the height of its centre held and springs that keep its bonds from stretching far, which can raise it. A point whose layer then moved by over 0.8 Å is passed over, so the easiest way in may be lower. It lay 5.5 Å from the slab, and at -0.18 eV against the free molecule in rev-vdW-DF2. So no clear barrier over the gas was seen, but the potential may hide one further in. The layer moved by up to 0.7 Å in that relaxation, so a point further in may lie higher.", "rates": {"about": "By transition-state theory, at kT/h over the highest in free energy of the top and the two sides, with no tunnelling, diffusion or count of equivalent paths. Where two fragments meet, a constant is per site, and is to be multiplied by both coverages. The adsorbate's atoms vibrate harmonically on a rigid slab, with imaginary modes and those under 50 cm⁻¹ raised to that, which understates the entropy of what is loosely bound. They leave out the layer's own vibrations and the entropy of its arrangements. The products apart have no energy here, so no rise to them is counted.", "°C": [200, 300, 400], "forward": {"rev-vdW-DF2_zero_point_change_to_the_top_eV": -0.1, "rev-vdW-DF2_prefactor_over_the_top_at_300_°C_per_s": "4.9e+12", "log10_rate_constant_per_s": {"rev-vdW-DF2": [10.2, 10.7, 11.0], "r²SCAN+rVV10": [9.5, 10.1, 10.5], "optB88-vdW": [9.7, 10.2, 10.6], "RPBE": [10.3, 10.7, 11.0], "range": [0.8, 0.6, 0.5], "range_without_RPBE": [0.7, 0.6, 0.5]}}, "from_the_gas": {"about": "Of an ideal gas that is trapped at every collision, and then either leaves or takes this step, on 15 sites a nm². It assumes a free way to where the path begins, which may be a ready hole in the layer, so the real chance may be orders of magnitude lower.", "collisions_per_site_and_s_at_10_Pa": [4700.0, 4300.0, 4000.0], "log10_chance_per_collision_if_the_way_in_is_free": {"rev-vdW-DF2": [0.0, 0.0, 0.0], "r²SCAN+rVV10": [0.0, 0.0, 0.0], "optB88-vdW": [0.0, 0.0, 0.0], "RPBE": [-0.3, -0.9, -1.4], "range": [0.3, 0.9, 1.4], "range_without_RPBE": [0.0, 0.0, 0.0]}}}, "in_rev-vdW-DF2": {"apart": {"Ru(EtCp)(dmpd)*": "Ru to 3 Ru; C to 1 Ru (×5)"}, "along_the_path": {"before": {"eV_against_the_top_on_the_structures_mesh": -0.32, "parting_C13–H14_Å": 1.1, "bonded": "Ru to 3 Ru; C to 1 Ru (×5)"}, "top": {"eV_against_the_top_on_the_structures_mesh": 0.0, "parting_C13–H14_Å": 1.45, "bonded": "Ru to 3 Ru; C to 1 Ru (×4); H to 1 Ru"}, "after": {"eV_against_the_top_on_the_structures_mesh": -0.63, "parting_C13–H14_Å": 2.37, "bonded": "Ru to 3 Ru; C to 1 Ru (×4); H to 2 Ru"}}, "at_the_top": {"bonds_to_the_slab_Å": {"Ru1–Ru(s)": [2.46, 2.75, 2.77], "C2–Ru(s)": [2.17], "C10–Ru(s)": [2.17], "C12–Ru(s)": [2.28], "C13–Ru(s)": [2.1], "H14–Ru(s)": [1.72]}, "own_bonds_Å": {"C2–C5": 1.44, "C5–C6": 1.52, "C5–C10": 1.45, "C10–C12": 1.44, "Ru1–C13": 2.17, "C12–C13": 1.5, "C12–C16": 1.51, "C20–C24": 1.54, "Ru1–C27": 2.24, "C24–C27": 1.5, "Ru1–C28": 2.23, "C27–C28": 1.43, "Ru1–C30": 2.21, "C28–C30": 1.43, "Ru1–C32": 2.21, "C30–C32": 1.44, "Ru1–C34": 2.22, "C27–C34": 1.44, "C32–C34": 1.43}, "bader_charge_e": -0.42, "bader_charges_e": {"Ru1": 0.4, "C2": -0.17, "C5": -0.06, "C6": 0.02, "C10": -0.13, "C12": -0.08, "C13": -0.3, "C16": 0.02, "C20": 0.03, "C24": 0.07, "C27": -0.09, "C28": -0.1, "C30": -0.1, "C32": -0.1, "C34": -0.12}, "work_function_eV": {"the_layer_alone": 3.96, "with_it": 3.57}, "wavenumbers_cm-1": "836i 42 56 69 72 76 86 94 111 139 143 149 160 171 207 209 223 242 281 313 325 330 346 364 374 395 422 445 492 519 558 571 583 629 643 660 747 776 779 789 793 810 824 842 851 856 864 882 944 955 959 972 995 1007 1010 1014 1023 1031 1041 1042 1101 1140 1199 1204 1216 1247 1293 1296 1317 1342 1344 1347 1350 1360 1383 1396 1406 1410 1423 1430 1440 1441 1443 1448 1462 1685 2881 2889 2900 2932 2940 2941 2949 2966 2993 3007 3011 3018 3022 3063 3094 3115 3122 3129 3143", "to_the_nearest_spectators_Å": ["H25–H(l) 2.01", "H9–H(l) 2.18"], "structure_Å": "Ru1 0.00 0.00 1.71; C2 1.65 -6.07 2.04; H3 0.62 -6.38 2.17; H4 2.37 -6.75 2.53; C5 2.00 -4.68 2.07; C6 3.44 -4.36 2.46; H7 3.82 -3.47 1.93; H8 3.48 -4.16 3.54; H9 4.11 -5.20 2.23; C10 1.16 -3.50 2.00; H11 1.72 -2.56 2.12; C12 -0.26 -3.35 1.89; C13 -0.88 -1.98 1.80; H14 -1.84 -2.14 0.73; H15 -1.76 -1.89 2.47; C16 -1.27 -4.40 2.31; H17 -2.14 -4.37 1.63; H18 -1.63 -4.18 3.33; H19 -0.88 -5.42 2.30; C20 3.30 0.08 5.03; H21 3.66 1.09 4.79; H22 2.67 0.16 5.93; H23 4.18 -0.54 5.28; C24 2.52 -0.54 3.87; H25 3.18 -0.67 2.99; H26 2.18 -1.55 4.15; C27 1.32 0.28 3.49; C28 -0.02 0.03 3.94; H29 -0.32 -0.83 4.53; C30 -0.88 1.05 3.44; H31 -1.95 1.14 3.61; C32 -0.07 1.98 2.69; H33 -0.42 2.88 2.19; C34 1.28 1.50 2.72; H35 2.11 1.99 2.21; Ru(s) 0.68 0.77 -0.85; Ru(s) -1.83 1.01 -0.11; Ru(s) -0.57 -1.45 -0.20; Ru(s) 2.11 -6.12 -0.08; Ru(s) 0.76 -3.75 -0.11; H(l) 3.96 1.12 2.52; H(l) 6.25 -5.55 2.50"}}, "run_times": ["a search for a fragment's layers with the learned potential PET-MAD (260 atoms): 8,901 s on 16 vCPUs (AMD EPYC).", "anneals by molecular dynamics, and relaxations with a learned potential, and not DFT (132 atoms): 104 s on one shared H100.", "relaxations with a learned potential, and not DFT (132 atoms): 2 s on one shared H100.", "rev-vdW-DF2 relaxation of a slab in our DFT code, 4 runs (132 atoms): 481 to 1,185 s each on 16 vCPUs (AMD EPYC).", "rev-vdW-DF2 single point on a slab in our DFT code, with a search for lower electronic states, 4 runs (132 to 167 atoms): 143 to 1,683 s each on 16 vCPUs (AMD EPYC, Intel Xeon).", "a search for a fragment's poses with the learned potential PET-MAD (135 atoms): 2,777 s on 16 vCPUs (AMD EPYC).", "a search for a step's saddles with the learned potential PET-MAD, 3 runs (135 to 167 atoms): 1,392 to 2,703 s each on 16 vCPUs (AMD EPYC, Intel Xeon).", "a search for a fragment's poses among spectators with the learned potential PET-MAD (167 atoms): 4,407 s on 16 vCPUs (Intel Xeon).", "rev-vdW-DF2 search for a saddle and its ends in our DFT code, with the learned potential PET-MAD choosing the steps, 3 runs (167 atoms): 1,227 to 2,283 s each on 16 vCPUs (AMD EPYC, Intel Xeon).", "r²SCAN+rVV10 single point on a slab in our DFT code, with a search for lower electronic states, 2 runs (132 to 167 atoms): 375 to 603 s each on 16 vCPUs (AMD EPYC, Intel Xeon).", "optB88-vdW single point on a slab in our DFT code, with a search for lower electronic states, 2 runs (132 to 167 atoms): 103 to 134 s each on 16 vCPUs (AMD EPYC, Intel Xeon).", "RPBE single point on a slab in our DFT code, with a search for lower electronic states, 2 runs (132 to 167 atoms): 99 to 110 s each on 16 vCPUs (Intel Xeon).", "rev-vdW-DF2 force constants of an adsorbate by finite differences in our DFT code, 6 runs (167 atoms): 1,289 to 2,989 s each on 16 vCPUs (AMD EPYC, Intel Xeon)."]}